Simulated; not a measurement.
{"formula": "RbPd(SO4)2", "space_group": "P-1", "property": "magnetic ground state among collinear orders", "method": {"name": "r²SCAN", "program": "dft", "known_error": "On insulators without a U in our tests, it told rightly whether a magnet has a net moment or is an antiferromagnet in 124 of 135, missed measured ordered moments by 0.4 μB on average, and gave an order to 9 of 22 that really have none. Its competing phases and elements may have used any of our builds. Put on one zero, their energies agreed within 0.13 meV per atom in nine of ten, but about one magnetic run in fifty ended in another state."}, "notes": ["The moments are spins alone, and a site's is that within a sphere whose radius is about 0.4 of its atom's shortest bond.", "A label such as O1 counts that element's sites, in the structure's order."], "caution": "Some of these results are doubtful; see the notes after them.", "values": {"magnetic_order": "ferromagnetic", "kind_of_order_is_decided_in_this_method": false, "net_moment_μB_per_formula_unit": 1.0, "magnetisation_T": 0.066, "site_moments_μB": {"Pd": 0.37, "O1": 0.07, "O2": 0.09, "O3": 0.03, "O4": 0.03}, "list_of_orders": [{"order": "spins opposed in none of the Pd–Pd pairs at 4.19 Å, none at 5.01 Å and all at 8.92 Å", "energy_meV_per_magnetic_atom": 0.0}, {"order": "parallel spins", "energy_meV_per_magnetic_atom": 0}, {"order": "spins opposed in none of the Pd–Pd pairs at 4.19 Å, all at 5.01 Å and all at 8.92 Å", "energy_meV_per_magnetic_atom": 0.2}, {"order": "spins opposed in none of the Pd–Pd pairs at 4.19 Å, all at 5.01 Å and none at 8.92 Å", "energy_meV_per_magnetic_atom": 0.3}, {"order": "spins opposed in all of the Pd–Pd pairs at 4.19 Å, none at 5.01 Å and all at 8.92 Å", "energy_meV_per_magnetic_atom": 15.3}]}, "structure": {"cell": {"a": 4.187, "b": 5.014, "c": 8.917, "alpha": 77.16, "beta": 88.89, "gamma": 74.88}, "sites": [["Rb", "1a", 0, 0, 0], ["Pd", "1g", 0, 0.5, 0.5], ["S", "2i", 0.4562, 0.6221, 0.7343], ["O", "2i", 0.2169, 0.7323, 0.5942], ["O", "2i", 0.2383, 0.5856, 0.3108], ["O", "2i", 0.3206, 0.4573, 0.8612], ["O", "2i", 0.4582, 0.1341, 0.2348]], "relaxed_in": "r²SCAN", "starting_structure": "a calculated one from the Alexandria database"}, "ground_state": {"method": "r²SCAN", "program": "dft", "energy_above_hull_meV_per_atom": 37}, "notes_on_the_results": {"notes": ["By their coarse meshes of k-points, the list's energies can be several meV off.", "The crystal lies 37 meV per atom above another structure of this formula, one from OQMD in space group P-1 too but with its atoms arranged differently.", "The magnetic order is undecided, since the lowest states are too close to rank with confidence. One of them has opposed spins and no net moment, and the values are for another.", "This is the lowest state found from ten collinear starts. The list's distances and energies, per Pd, are from rougher runs with fewer k-points, on the structure relaxed from parallel spins. With the full k-points, and relaxed only where that promised a gain, the best other state lies within 0.1 meV per Pd of it. The list leaves out further states, from +6.4 up.", "Without a U, the gap in r²SCAN of a compound with moments on an open d shell can be several times too narrow."]}}